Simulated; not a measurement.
{"formula": "KNbO3", "space_group": "Pm-3m", "property": "the elastic constants, and the bulk, shear and Young's moduli, in a hybrid", "method": {"name": "small strains in a hybrid, starting from the crystal as relaxed in r²SCAN0", "program": "dft", "run_in": "r²SCAN0", "as_run": ["The DFT code strained the relaxed crystal in r²SCAN0. Its stresses are corrected for a coarse k-mesh by runs of r²SCAN."], "in_general": "The crystal is strained slightly along each independent direction, in the hybrid that relaxed it and its own magnetic order. Each cell's atoms are relaxed on a coarse k-mesh, and r²SCAN's change of stress on a fine one corrects for that, except in a magnetic or correlated insulator, or where a strain nearly closes r²SCAN's gap. The moduli are Hill's means at 0 K. The DFT code relaxes the crystal and each strained cell's atoms, and gives the stresses. Our own scripts combine them and fit the constants."}, "notes": ["The DFT code strained the relaxed crystal in r²SCAN0. Its stresses are corrected for a coarse k-mesh by runs of r²SCAN."], "values": {"bulk_modulus_in_GPa": 215, "shear_modulus_in_GPa": 137, "Young's_modulus_in_GPa": 338}, "structure": {"cell": {"a": 3.966}, "sites": [["K", "1a", 0, 0, 0], ["Nb", "1b", 0.5, 0.5, 0.5], ["O", "3c", 0, 0.5, 0.5]], "relaxed_in": "r²SCAN0", "starting_structure": "a calculated one from the Materials Project"}, "notes_on_the_results": {"notes": ["Elastic constants in GPa (atoms relaxed under strains of about 1%): C₁₁ = 463, C₁₂ = 90.3, C₄₄ = 111.", "A polycrystal, by Hill's mean: bulk modulus 215 GPa, shear modulus 137 GPa, Young's modulus 338 GPa, Poisson's ratio 0.24.", "Held at the hybrid's lattice and not its own, and with its atoms relaxed, r²SCAN gives a bulk modulus of 216 GPa and a shear modulus of 132 GPa."]}, "run_times": {"this_calculation": ["r²SCAN relaxation in a fixed cell for the elastic constants, 3 runs (5 atoms, 250 k-points, 1 step): 5 to 9 s each on 4 vCPUs (Intel Xeon), summing to 20 s.", "r²SCAN0 relaxation in a fixed cell for the elastic constants, 2 runs (5 atoms, 5×5×5 k-mesh, 1 step): 11 to 13 s each on 16 vCPUs (AMD EPYC).", "r²SCAN single point for the elastic constants, 4 runs (5 atoms): from 1 s (5×5×5 k-mesh) to 3 s (250 k-points) on 4 vCPUs, summing to 7 s.", "Together these used 8.2 vCPU-minutes."]}}